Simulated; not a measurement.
{"formula": "Bi4Se3", "space_group": "R-3m", "property": "electric field gradients and quadrupole couplings", "method": {"name": "r²SCAN+rVV10", "program": "dft", "known_error": "In our tests on 74 crystals, 83 quadrupole couplings of various elements lay typically 10% from the measured ones, and within 25% four times in five, though small ones can be far off."}, "notes": ["The gradients are for atoms at rest. Vzz is the tensor's principal value of largest size. A coupling is the size of eQVzz/h, for the isotope's tabulated quadrupole moment Q (Stone, IAEA, INDC(NDS)-0833, 2021, and for Bi arXiv:2503.19488). A site's number counts its element's sites in the structure's order. The gradients are calculated with harder PAW data than usual, which can change the gradients at elements other than Bi by about a tenth.", "Spin–orbit coupling is left out, which can move the gradients at and beside Bi. In our tests it moved some heavy elements' by next to nothing, and Bi's in Bi₂Se₃ by over half."], "caution": "Some of these results are doubtful; see the notes after them.", "values": {"sites": {"Bi1": {"Vzz_1e21_V_per_m2": 5.77, "asymmetry": 0.0, "Vzz_axis": "along c", "isotope": "209Bi", "quadrupole_coupling_size_MHz": 58.9, "highest_NQR_line_MHz": 9.81}, "Bi2": {"Vzz_1e21_V_per_m2": -4.55, "asymmetry": 0.0, "Vzz_axis": "along c", "isotope": "209Bi", "quadrupole_coupling_size_MHz": 46.4, "highest_NQR_line_MHz": 7.74}, "Se1": {"Vzz_1e21_V_per_m2": 3.07, "asymmetry": 0.0}, "Se2": {"Vzz_1e21_V_per_m2": -4.07, "asymmetry": 0.0}}}, "structure": {"cell": {"a": 4.269, "c": 40.78}, "sites": [["Bi", "6c", 0, 0, 0.1456], ["Bi", "6c", 0, 0, 0.2879], ["Se", "3a", 0, 0, 0], ["Se", "6c", 0, 0, 0.4156]], "relaxed_in": "r²SCAN+rVV10", "starting_structure": "a measured one from the Crystallography Open Database"}, "ground_state": {"method": "r²SCAN+rVV10", "program": "dft", "energy_above_hull_meV_per_atom": 5, "magnetic_order": "none"}, "notes_on_the_results": {"notes": ["By Löwdin's projections, Bi1's p orbital along the axis of Vzz holds 1.03 electrons, and the two across it 1.01 each on average; Bi2's p orbital along the axis of Vzz holds 0.81 electrons, and the two across it 0.79 each on average. These counts move charge from anions to cations, so they compare only between sites with like neighbours, and to about 0.03 electron. So small an imbalance says little about the gradient.", "At Se1 and Se2, a coarser mesh of k-points may change the gradient by up to a quarter, or by 0.04 × 10²¹ V/m² where it is small.", "The remaining notes are on the crystal's structure and ground state.", "The ground state's bands, in r²SCAN+rVV10, touch or overlap only slightly, and that functional can close a real gap."]}, "run_times": {"this_property": ["r²SCAN+rVV10 single point with electric field gradients, 2 runs (7 atoms, 800 eV cutoff): 22 s (1,024 k-points) and 32 s (2,000 k-points) on 16 vCPUs (AMD EPYC).", "r²SCAN+rVV10 single point (7 atoms, 432 k-points): 20 s on 4 vCPUs (AMD EPYC).", "Together these used 16 vCPU-minutes."]}}